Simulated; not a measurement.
{"formula": "HgI2", "space_group": "P4_2/nmc", "property": "surface energy and band edges", "of": {"face": "(1 1 4)", "termination": "I, with Hg at 0.15 Å beneath it as cut"}, "method": {"name": "r²SCAN+rVV10 on a slab, with HSE06 for the band edges that are marked so", "program": "dft", "known_error": "In our tests on ten faces, ionisation energies were on average 0.4 eV off in HSE06 and 0.8 in r²SCAN, and up to 1.1 and 1.7 too low (MgO), and seven faces' affinities 0.3 and 0.4 eV off on average, and up to 0.9 and 1.2; the surface energy is untested."}, "notes": ["Layers, chains or molecules can stay where the learned potential left them, with forces under the limit, so the outer atoms' moves are unsure.", "The cut breaks 3.6 Hg–I (2.82 Å) bonds per nm², for the two new faces together.", "The slab is bare and stoichiometric. A learned potential (PET-OMat) chose its cut and starting positions, from which r²SCAN+rVV10 relaxed it, with its middle held. A reconstruction may have been missed.", "The remaining notes are on the crystal's structure and ground state.", "The gap of a halide in r²SCAN+rVV10 is typically 25 to 35% too narrow, by our tests.", "With spin–orbit coupling a gap in r²SCAN+rVV10 is usually too narrow, so it needn't be nearer the real one than the gap without."], "values": {"surface_energy_J_per_m2": 0.21, "ionisation_energy_eV": 6.5, "electron_affinity_eV": 5.04, "ionisation_energy_hse06_eV": 6.86, "electron_affinity_hse06_eV": 4.81, "gap_at_face_eV": 1.46, "tensile_surface_stress_averaged_over_directions_N_per_m": 0.0, "outer_atoms_move_out_from_slab_middle_A": {"I": -0.04}}, "structure": {"origin_choice": 2, "cell": {"a": 4.4, "c": 12.466}, "sites": [["Hg", "2a", 0.75, 0.25, 0.75], ["I", "4d", 0.25, 0.25, 0.1085]], "relaxed_in": "r²SCAN+rVV10", "starting_structure": "a measured one from the Crystallography Open Database", "slab": {"atoms": 48, "thickness_A": 17.6, "surface_cell": {"a": 6.22, "b": 17.62, "gamma": 90.0}}}, "ground_state": {"method": "r²SCAN+rVV10", "program": "dft", "energy_above_hull_meV_per_atom": 0, "magnetic_order": "none"}, "notes_on_the_results": {"notes": ["The values leave out spin–orbit coupling, which takes the crystal's gap from 1.46 to 1.17 eV, and can move both band edges.", "Another cut of this face gives 0.21 J/m²."]}, "run_times": {"this_property": ["The learned potential PET-OMat, first guess at the structure, which DFT may not use (6 atoms): 13 s on 4 vCPUs (AMD EPYC).", "The learned potential PET-OMat, screening and relaxations of candidate slabs, 3 runs (at most 128 atoms): from 46 s (1 face) to 3.6 min (13 faces) on 16 vCPUs (Intel Xeon), summing to 5.2 min.", "r²SCAN+rVV10 relaxation in a fixed cell (6 atoms, 16 k-points, cell with vacuum, 5 steps): 17 s on 4 vCPUs (Intel Xeon).", "r²SCAN+rVV10 relaxation in a fixed cell, 7 runs (cell with vacuum): from 10 s (12 atoms, 16 k-points, 2 steps) to 2.0 min (48 atoms, 3 k-points, 9 steps) on 16 vCPUs (Intel Xeon), summing to 8.1 min.", "r²SCAN+rVV10 single point, 8 runs: from 6 s (6 atoms, 9 k-points, cell with vacuum) to 44 s (30 atoms, 2 k-points, cell with vacuum) on 4 vCPUs (Intel Xeon), summing to 2.8 min.", "r²SCAN+rVV10 single point, 7 runs (cell with vacuum): from 11 s (30 atoms, 2 k-points) to 74 s (48 atoms, 8 k-points) on 16 vCPUs (Intel Xeon), summing to 5.1 min.", "r²SCAN+rVV10 single point with band energies, 4 runs (cell with vacuum): from 15 s (12 atoms, 25 k-points, bands at 39 k-points) to 2.8 min (48 atoms, 8 k-points, bands at 17 k-points) on 16 vCPUs, summing to 7.8 min.", "r²SCAN+rVV10 single point with band energies, 2 runs (6 atoms, bands at 1 k-point): 6 s (36 k-points) and 8 s (72 k-points) on 4 vCPUs (Intel Xeon).", "HSE06 single point with band energies (6 atoms, 72 k-points, bands at 1 k-point): 17 s on 16 vCPUs (Intel Xeon).", "HSE06 single point, 4 runs (cell with vacuum): from 12 s (6 atoms, 9 k-points) to 1.7 min (30 atoms, 2 k-points) on 16 vCPUs, summing to 4.9 min.", "Together these used 8.6 vCPU-hours.", "These runs were for 4 cuts of its faces together."]}}